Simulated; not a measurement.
{"film": "amorphous In–Ga–Zn oxide (In:Ga:Zn = 5:1:6)", "defect": "one added H", "series": "Added H atoms in amorphous In–Ga–Zn oxide (In:Ga:Zn = 5:1:6), from site to site", "method": "Plane-wave PAW DFT in our DFT code, at the one k-point (¼, ¼, ¼) and at the film's own fixed lattice. r²SCAN found the structures, with the middle of a smooth cutoff at 330 eV in the searches and then at 540 eV. HSE06, DD-PBE0 and HISS are single points at those structures, at 510 eV. DD-PBE0 has 1/ε∞ = 0.256 of exact exchange, by the film's calculated ε∞, and HISS is a double range-separated hybrid. An even number of electrons was relaxed without spin, and then tested for a lower magnetic state in r²SCAN, but in the hybrids only at saddles with a narrow gap. \"HSE06, relaxed\" is no single point, but has each structure converged again in HSE06. At each charge DFT relaxed starting structures about the site, and for a full shell that stayed there a learned potential proposed more. The lowest form at the site was taken, which needn't be the lowest in the cell. Where hops were searched, it then settled, step by step, into any lower minimum that it reaches with its electrons kept, either over less than 0.2 eV or, if that minimum is no hop away, by a way no higher than its lowest hop. Values are for the settled form unless they say otherwise. H was searched throughout one sphere, of radius 3.5 Å about an O, so its forms lie at different places. At +1 it's a hydroxyl. At −1 it was searched as H⁻ on metal, and separately as a hydroxyl beside two electrons that metals trap within 4.2 Å of the H, and a level takes the lower of those in each method unless it says otherwise. That second search mostly began by drawing two metals together as the O between them made way. It had no learned potential, hops or settling, so how fast its form arises is unknown, and charge 0 wasn't started from it. A formation energy has the Fermi level at the conduction edge, counts O from ½O₂ and H from ½H₂ at rest, and has Kumagai and Oba's correction for a charge's images. A level (q/q′) is the Fermi level at which those charges tie. Levels are counted from the same method's conduction edge in the perfect cell, with its atoms at rest, so a negative one is in the gap and a positive one in the band. That edge is at Γ, from a 2×2×2 mesh. Electrons that spread over more than a quarter of the atoms are the band's, and give no value. Atoms' shares and charges, lengths and harmonic wavenumbers are r²SCAN's. A free energy adds the ideal gas and three modes for each atom that comes or goes, and no other change in the film's vibrations or edges. To see whether the glass itself had relaxed, each full shell's form was undone, with any missing O put back in the best of up to 25 holes. A form one hop away wasn't, and may include such a gain. It's the end of one of the lowest few hops, and others may end lower. In, Ga and Zn count as bonded to O within 2.65, 2.35 and 2.5 Å, and to H within 2.45, 2.2 and 2.25. A bond to O is broken or made if it passes that by 0.15 Å on both sides. Coordinates are in Å from the O, the vacant site, the H or the middle of two H.", "film's_making": "The film is modelled by 7 cubic, periodic and stoichiometric cells of 162 atoms, with no surface and no hydrogen of their own. A learned potential cooled each from a melt, at 10 K/ps from 1,900 to 700 K, at no pressure. 1 more of this film's cells was dropped for beginning to crystallise. r²SCAN relaxed the cells to zero pressure, though a cube keeps a shear stress of about 1 GPa, and aged them: it put a vacancy (neutral, and +2) or a proton at each O, or a hydride beside each metal atom, relaxed, undid that and relaxed again, and kept any form that was over 0.04 eV lower with no O–O or metal–metal bond. A wider search can still find lower ones. A sputtered or ALD film isn't made so, and its structure may differ.", "known_errors": "At 34 sites r²SCAN's search was repeated with twice the effort and another seed. Of their 60 forms, 49 kept their energy within 0.05 eV. Seven came out lower, by up to 0.4 eV (about 30% of r²SCAN's gap), and four higher, by up to 0.75. Forms in five compositions were relaxed again in cells eight times as large, in r²SCAN at the lower cutoff and with no new search. Some bare vacancies then gave their electrons to the band, and fell by 0.4 to 1.5 eV (30% of r²SCAN's gap or more), so the small cell can hold forms that a film wouldn't. They were all three neutral ones whose filled level lay within 0.3 eV of the conduction edge, three of 13 from there to 0.7, and seven of nine at +1 within 0.6, but none of 13 deeper forms. With electrons kept at the defect, 39 levels moved by 0.05 eV (root mean square; 4% of that gap), and 81 formation energies by 0.06, but 20 others, in which more than five atoms move over 0.5 Å, by 0.18 (15%). At the same structures, 16 r²SCAN levels differed in VASP by 0.04 eV, and 40 formation energies by 0.07 (root mean squares; 3 and 5% of the gap). From each method's conduction edge, 29 levels lay on average 0.57 eV higher in r²SCAN than in the RPA with G₀W₀'s edge, and 0.40 higher in HSE06 (19 and 14% of G₀W₀'s gap). DD-PBE0's and HISS's differed from the RPA's by 2 and 5% of it (root mean squares), though their gaps are 17% wider. Those tests were made before the hydroxyl was searched at −1. With about twice the starts its energy stayed within 0.05 eV at 17 of 24 sites, fell at six, by up to 0.3 eV (about 25% of r²SCAN's gap), and rose at one, by 0.4. A site then also starts from the whole cell's other minima, which lowered about one in eight, by a median of 0.3 eV and up to 1.2. Others may be missed by as much. In cells eight times as large, 20 forms with two electrons trapped beside one H were relaxed again too. Five of the nine whose filled level lay over r²SCAN's conduction edge or within 0.3 eV of it gave them to the band, but none of 11 deeper ones. With their electrons kept, their levels moved by 0.05 eV (root mean square; 3% of r²SCAN's gap). With the hydroxyl, 13 r²SCAN levels differed in VASP by 0.02 eV (2% of the gap), and 11 lay on average 0.57 eV over the RPA's, HSE06's 0.36 over, DD-PBE0's 0.04 under and HISS's 0.06 over (19, 12, 1 and 2% of G₀W₀'s gap). The correction for images puts its whole charge at the H, which by a model of two point charges lowers its level by about 0.02 eV.", "lab_check": "We found no measured thermodynamic level or formation energy of this defect in an amorphous film, so those and their trends with composition are unchecked. r²SCAN and HSE06 make H a shallow donor in crystalline ZnO, In₂O₃ and β-Ga₂O₃, as H or muonium is observed to be, while DD-PBE0 and HISS put its (+1/−1) level 0.3 eV under β-Ga₂O₃'s conduction edge. In dense amorphous InGaZnO₄ each method makes the lowest H⁺ stabler than the lowest H⁻ up to the conduction edge, in all eight cells, and in HSE06 no neutral atom was stable at any of 58 sites, as measured carriers and muons imply. A hydroxyl beside two trapped electrons, which was searched after that check, is stabler than the cell's lowest H⁺ at the edge in one of them in DD-PBE0 and HISS, and in none in r²SCAN or HSE06. With no bar set, H⁻'s filled level there (at the 50 or so sites where it stood out from the valence band) was on average 27% shallower in HSE06 than a measured state that grows with H but may be OH's, and 3 to 6% deeper in HISS and DD-PBE0. Five of hydrogen's harmonic wavenumbers in crystalline ZnO and In₂O₃ were 5.3% from measured ones in r²SCAN (root mean square, with the stretches' anharmonicity taken out), which just misses our bar of 5%. HSE06's gap of amorphous InGaZnO₄ is 21% under measured ones, and DD-PBE0's and HISS's are 8 to 9% over.", "cell": {"atoms": "In30 Ga6 Zn36 O90", "side_Å": 12.78, "film's_density_g/cm³": 6.14}, "site": "cell 3, site 73, an O that was chosen at random, apart from its cell's others", "cell's_gap_eV": {"r²SCAN": 0.97, "HSE06": 2.08, "DD-PBE0": 2.82, "HISS": 2.95, "HSE06, relaxed": 2.13}, "calculated_static_permittivity_in_the_correction": 13.6, "charges": [{"charge": "+1", "starting_structures": "51, of which 8 went to another place or bonding", "hydrogen_is": "a hydroxyl", "hydrogen": [{"nearest_O_Å": 1.014, "next_O_Å": 1.59, "between_those_O_Å": 2.61, "nearest_O's_metals": "Zn at 2.02 Å (4 O), In at 2.13 Å (5 O), In at 2.52 Å (6 O)", "Bader_charge_e": 0.62}], "from_the_chosen_site_Å": 2.33, "film's_change": {"furthest_move": "O by 0.80 Å", "move_over_0.5_Å": "2 O and 2 Zn", "bonds_broken": "1 In–O and 3 Zn–O", "bonds_made": "1 In–O and 2 Zn–O"}, "atoms_within_3.5_Å_xyz": "H 0.00 0.00 0.00; O -0.30 -0.17 -0.95; O 0.40 0.39 1.49; Zn -1.75 -1.57 -0.81; In -0.95 1.79 -1.47; Ga 2.09 -0.33 1.46; O -2.00 -1.33 1.15; Zn -0.41 -1.42 2.26; O 1.31 -2.04 1.51; Zn 0.39 2.30 1.82; O 1.14 1.78 -2.12; Zn 0.77 -2.94 -0.23; In 1.56 -0.27 -2.66; O -0.18 3.20 -0.03; O 1.83 -2.27 -1.76; O 3.45 -0.13 0.20", "H's_wavenumbers_cm⁻¹": [2754, 1230, 1094], "formation_energy_eV": {"r²SCAN": -1.35, "HSE06": -1.26, "DD-PBE0": -0.95, "HISS": -1.02, "HSE06, relaxed": -1.21}, "of_which_the_images'_correction_in_r²SCAN_eV": 0.08}, {"charge": "0", "searched_without": "any start from the hydroxyl beside trapped electrons, which with one electron may be a form too, and the lowest", "starting_structures": "2, of which 1 gave electrons to the conduction band", "hydrogen_is": "H on metal", "hydrogen": [{"nearest_O_Å": 2.576, "its_metals": "Zn at 1.72 Å (3 O), Zn at 1.79 Å (3 O)", "Bader_charge_e": -0.29}], "from_the_chosen_site_Å": 1.24, "film's_change": {"furthest_move": "O by 1.46 Å", "move_over_0.5_Å": "6 O and 1 In", "bonds_broken": "2 In–O and 2 Zn–O", "bonds_made": "4 In–O and 2 Zn–O"}, "formation_energy_eV": {"r²SCAN": 1.77, "HSE06": 2.51, "DD-PBE0": 2.54, "HISS": 2.91}}, {"charge": "−1", "searched_as": "H⁻ on metal", "starting_structures": "45, of which 8 gave electrons to the conduction band and 3 went to another place or bonding", "hydrogen_is": "H on metal", "hydrogen": [{"nearest_O_Å": 2.708, "its_metals": "Zn at 1.66 Å (3 O), Zn at 1.72 Å (3 O)", "Bader_charge_e": -0.44}], "from_the_chosen_site_Å": 1.21, "film's_change": {"furthest_move": "O by 1.54 Å", "move_over_0.5_Å": "5 O and 2 In", "bonds_broken": "2 In–O and 2 Zn–O", "bonds_made": "3 In–O and 2 Zn–O"}, "atoms_within_3.5_Å_xyz": "H 0.00 0.00 0.00; Zn -1.02 1.04 0.80; Zn -0.52 -1.41 -0.84; O 0.35 0.87 -2.54; O -1.56 -2.12 0.67; O -0.75 0.43 2.65; Ga 1.84 -0.10 -2.14; O 1.14 -1.81 -1.86; O -0.99 2.73 -0.23; O 2.89 0.44 -0.64; Zn 0.27 2.53 -1.62; In -0.61 -1.77 2.45; O -2.98 0.99 0.43; O -2.01 -1.22 -2.14; O 1.42 -1.38 2.58; O 1.84 2.15 1.74; In 1.35 0.69 3.09", "H's_wavenumbers_cm⁻¹": [1538, 990, 618], "highest_filled_Kohn–Sham_level_with_over_8%_on_H,_where_near_or_over_the_valence_edge_eV": {"HSE06": -1.91, "DD-PBE0": -2.65, "HISS": -2.73, "HSE06, relaxed": -1.96}, "formation_energy_eV": {"r²SCAN": 0.8, "HSE06": 0.82, "DD-PBE0": 0.49, "HISS": 0.58, "HSE06, relaxed": 0.78}, "of_which_the_images'_correction_in_r²SCAN_eV": 0.07}, {"charge": "−1", "searched_as": "a hydroxyl beside two trapped electrons", "starting_structures": "100, of which 54 gave electrons to the conduction band, 5 went to another place or bonding and 6 trapped their charge elsewhere in the film", "hydrogen_is": "a hydroxyl", "hydrogen": [{"nearest_O_Å": 0.981, "next_O_Å": 1.93, "between_those_O_Å": 2.76, "nearest_O's_metals": "In at 2.23 Å (6 O), Zn at 2.29 Å (4 O), In at 2.34 Å (6 O)", "Bader_charge_e": 0.6}], "trapped_electrons": {"of_the_highest_filled_level": "In with 3 O has 19% (and gains 0.79 e), Zn with 4 O has 11% (and gains 0.23 e), Zn with 3 O has 7% (and gains 0.18 e)", "closest_of_those_metals": "In–Zn at 2.67 Å, against 3.20 in the perfect film"}, "from_the_chosen_site_Å": 3.38, "film's_change": {"furthest_move": "O by 2.71 Å", "move_over_0.5_Å": "3 O and 1 In", "bonds_broken": "6 In–O and 1 Zn–O", "bonds_made": "5 In–O and 1 Zn–O"}, "atoms_within_3.5_Å_xyz": "H 0.00 0.00 0.00; O -0.57 0.33 0.73; O 0.94 0.64 -1.55; O 0.40 -2.12 -0.77; In 0.09 2.45 0.91; In -0.91 1.20 -2.21; In 0.72 -0.24 2.59; O 2.45 -0.30 1.21; Zn -2.78 -0.21 0.53; Ga -0.77 -2.69 0.55; O 0.50 -2.30 1.88; In 1.49 -1.16 -2.44; In 2.21 -2.17 0.35; O -2.77 0.88 -1.40; O -0.81 3.04 -1.02; O 2.15 2.58 0.26; O -2.38 -2.09 1.28; Zn 2.20 2.09 -1.66", "H's_wavenumbers_cm⁻¹": [3446, 1005, 786], "trapped_electrons'_Kohn–Sham_level_eV": {"r²SCAN": -0.48, "HSE06": -1.18, "DD-PBE0": -1.88, "HISS": -1.75, "HSE06, relaxed": -1.2}, "formation_energy_eV": {"r²SCAN": 0.31, "HSE06": 0.16, "DD-PBE0": -0.17, "HISS": -0.03, "HSE06, relaxed": 0.14}, "of_which_the_images'_correction_in_r²SCAN_eV": 0.05, "to_add_for_a_free_energy_eV": {"for its H, against 0.05 bar of H₂": {"100 °C": 0.44}}, "relaxed_at_+1,_in_r²SCAN_at_the_lower_cutoff": {"over_the_form_given_at_+1_eV": 1.05, "film's_furthest_atom_from_its_first_place_Å": 2.67}}], "level_(+1/−1)_from_the_conduction_edge_eV": {"r²SCAN": 0.83, "HSE06": 0.71, "DD-PBE0": 0.39, "HISS": 0.5, "HSE06, relaxed": 0.67}, "that_level_with_each_form_at_−1_eV": {"searched as H⁻ on metal": {"r²SCAN": 1.08, "HSE06": 1.04, "DD-PBE0": 0.72, "HISS": 0.8, "HSE06, relaxed": 0.99}, "searched as a hydroxyl beside two trapped electrons": {"r²SCAN": 0.83, "HSE06": 0.71, "DD-PBE0": 0.39, "HISS": 0.5, "HSE06, relaxed": 0.67}}, "stable_charge_at_the_conduction_edge,_before_any_hop": {"r²SCAN": "+1", "HSE06": "+1", "DD-PBE0": "+1", "HISS": "+1", "HSE06, relaxed": "+1"}, "those_methods_agree_on_it": true, "repeats": [{"method": "r²SCAN in VASP 6.6.1, with its usual PAW potentials (In_d, Ga_d, Zn, O and H), at 600 eV and at the same k-point and structures. Where a filled level lies within 0.5 eV of the conduction edge, the lower of a singlet and a triplet is taken. A charged cell's PBEsol start warns of BRMIX, as it begins from neutral atoms. The gases, the alignment, the gap and the edge are VASP's own, the last two from a run at Γ alone.", "cell's_gap_eV": 0.95, "formation_energy_by_charge,_with_the_first_form_at_−1_eV": {"+1": -1.3, "−1": 0.73}, "level_(+1/−1)_with_the_first_form_at_−1,_from_the_conduction_edge_eV": 1.02}], "notes": ["At charge +1, the film doesn't go back once the defect is undone, but in r²SCAN stays 0.12 eV over where it began.", "At charge 0, in relaxed HSE06, the electrons lie in the conduction band, so there is no value.", "At charge 0, the program warns of gap_may_close in relaxed HSE06.", "At charge 0, relaxing in HSE06 led to another structure, with a move of 2.9 Å, so that has no value.", "In the second form at −1, the film doesn't go back once the defect is undone, but in r²SCAN stays 0.96 eV over where it began."], "note_on_the_runs": "A run of rough relaxations has up to four, with the time of all and the steps of the longest.", "run_times": ["rough r²SCAN relaxations of a search, in our DFT code, 31 runs (162 to 163 atoms): 47 to 586 s each on 8 vCPUs (AMD EPYC, Intel Xeon).", "relaxations with a learned potential, and not DFT, 2 runs (163 atoms): 6 to 7 s each on one shared H100.", "r²SCAN relaxation and single point, in our DFT code, 7 runs (162 to 163 atoms): 140 to 409 s each on 8 vCPUs (AMD EPYC, Intel Xeon).", "single points in HSE06, DD-PBE0, HISS, with the search for lower states, in our DFT code, 4 runs (162 to 163 atoms): 36 to 137 s each on one H200.", "HSE06 relaxation and single point, in our DFT code, 4 runs (162 to 163 atoms): 20 to 75 s each on one H200.", "r²SCAN force constants by finite differences, in our DFT code, 3 runs (163 atoms): 153 to 896 s each on 8 vCPUs (AMD EPYC, Intel Xeon).", "the molecule H₂ in each method, in our DFT code (2 atoms): 73 s on one H200.", "rough r²SCAN relaxations of a search, in our DFT code, 27 runs (162 to 163 atoms): 244 to 2,491 s each on 4 vCPUs (AMD EPYC, Intel Xeon).", "single points in HSE06, DD-PBE0, HISS, with the search for lower states, in our DFT code (163 atoms): 2,005 s on 16 vCPUs (Intel Xeon).", "HSE06 relaxation and single point, in our DFT code (163 atoms): 1,314 s on 16 vCPUs (Intel Xeon).", "r²SCAN relaxation and single point, in our DFT code (162 atoms): 16 s on one H200.", "single points in r²SCAN, HSE06, DD-PBE0, HISS, with the search for lower states, in our DFT code (162 atoms): 139 s on one H200.", "single points in HSE06, with the search for lower states, in our DFT code (162 atoms): 37 s on one H200."]}